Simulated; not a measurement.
{"formula": "Li3FeAl2O6", "space_group": "C2/m", "property": "refractive index and optical absorption", "method": {"name": "r²SCAN+U by independent particles, moved to HSE06's gap, without excitons, local fields, phonons or spin–orbit coupling", "program": "dft", "known_error": "We have no test on magnets, and in our tests on 54 other crystals with direct gaps over 1.2 eV, it missed the refractive index measured below the gap by 3% on average."}, "notes": ["In a magnet one shift for all transitions is crude, and those within an ion's own shell, which colour many such crystals, are missing.", "The onsets share the error of HSE06's gap. In our tests on 44 magnetic insulators of 3d metals, HSE06 missed the measured gap, mostly an edge of absorption, by 0.7 eV on average, and was usually too wide.", "The remaining notes are on the crystal's structure and ground state.", "In our tests on oxides, the gap in r²SCAN with a U missed measured ones by 0.5 eV on average, and was about as often too wide as too narrow.", "r²SCAN+U can choose the wrong magnetic order, or give one to a crystal that really has none."], "caution": "Some of these results are doubtful; see the notes after them.", "values": {"refractive_index_at_long_wavelengths": 1.81, "electronic_permittivity": 3.29, "refractive_index_at_589_nm": 1.85, "refractive_index_at_589_nm_by_polarisation": {"perpendicular to the ab plane": 1.78, "along a": 1.88, "along b": 1.88}, "birefringence_at_long_wavelengths": 0.083, "birefringence_at_589_nm": 0.094, "abbe_number": 34, "onset_of_direct_absorption_at_1_per_μm_eV": 3.97, "onset_above_band_gap_eV": 0.18, "onset_of_direct_absorption_at_10_per_μm_eV": 4.8, "direct_absorption_at_589_nm_per_μm": 0, "efficiency_of_an_ideal_solar_cell_0.5_μm_thick_by_direct_absorption_percent": 0.1}, "structure": {"cell": {"a": 4.946, "b": 8.568, "c": 5.034, "beta": 109.13}, "sites": [["Li", "2a", 0, 0, 0], ["Li", "4g", 0, 0.3312, 0], ["Fe", "2d", 0, 0.5, 0.5], ["Al", "4h", 0, 0.1666, 0.5], ["O", "4i", 0.2245, 0, 0.7204], ["O", "8j", 0.2474, 0.3257, 0.7188]], "relaxed_in": "r²SCAN+U (U = 2.5 eV on Fe)", "starting_structure": "a calculated one from the Materials Project"}, "ground_state": {"method": "r²SCAN+U", "program": "dft", "energy_above_hull_meV_per_atom": 22, "magnetic_order": "antiferromagnetic"}, "notes_on_the_results": {"notes": ["Every transition is moved up by 1.06 eV, which makes the least direct gap 3.82 eV, as in HSE06. The band gap in HSE06 is 3.80 eV, and without phonons nothing is absorbed between the two.", "The transition across r²SCAN+U's least direct gap is forbidden or nearly so: its Kane energy 2|p|²/m is under 0.01 eV. The first transition at that point whose mean Kane energy is 1 eV or more lies 2.05 eV higher.", "Some polarisation reaches 1 per μm at 3.93 eV, but from 4.19 to 4.51 eV none does, and only at 4.54 eV do they all. The first polarisation lies at 40° from c and the last nearly perpendicular to the ab plane, 25° apart. In between, the strongest absorption falls back to 0.00 per μm, at 4.42 eV.", "Up to 11 eV, the mean ε₂, smoothed by 0.1 eV, has peaks of 1.3 at 5.0 eV, 2.9 at 6.3 eV and 2.2 at 7.0 eV.", "A weaker band lies below the main absorption, and the onset at 1 per μm may be either's."]}, "run_times": {"this_property": ["HSE06 single point with band energies (24 atoms, 45 k-points, bands at 9 k-points, spin-polarised): 42 s on 16 vCPUs (AMD EPYC).", "r²SCAN+U single point with independent-particle optics (24 atoms, 256 k-points, 131 bands, k·p interpolation between the k-points, spin-polarised): 78 s on 16 vCPUs (AMD EPYC).", "r²SCAN+U single point with independent-particle optics (24 atoms, 256 k-points, 1 k-point for the optics, 43 empty bands, spin-polarised): 37 s on 16 vCPUs (Intel Xeon).", "Together these used 42 vCPU-minutes."]}}